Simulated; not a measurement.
{"title": "C₂H₂(g) → C₂H₂*, at the two atoms of one dimer (bare Ge and bare Ge) on otherwise H-covered Si(001)-2×1", "sort": "addition to dangling bonds", "process": "epitaxy on Si from the vapour, or its doping, pretreatment or contamination", "equation": "C₂H₂(g) → C₂H₂*", "surface": "H-covered Si(001)-2×1: rows of dimers, eight to a cell. Each dangling bond bears H, except at the reacting site. The site is the two atoms of one dimer (Ge and Ge), which are bare. What it costs to uncover a site isn't counted. In the equation, * marks a group on the surface.", "molecules": ["acetylene"], "series": [{"series": "addition to dangling bonds, as the reaction changes (crystal: Si; face: (001)-2×1; cover of the other sites: H; at the two atoms of one dimer (bare Ge and bare Ge))", "what_changes": "the reaction", "here": "C₂H₂(g) → C₂H₂*"}, {"series": "addition to dangling bonds, as the site's atoms change (reaction: C₂H₂(g) → C₂H₂*; crystal: Si; face: (001)-2×1; cover of the other sites: H; site: the two atoms of one dimer)", "what_changes": "the site's atoms", "here": "at the two atoms of one dimer (bare Ge and bare Ge)"}, {"series": "addition to dangling bonds, as the cover of the other sites changes (reaction: C₂H₂(g) → C₂H₂*; crystal: Si; face: (001)-2×1; at the two atoms of one dimer (bare Ge and bare Ge))", "what_changes": "the cover of the other sites", "here": "H"}], "method": {"slab": "The slab has 7 atomic layers, and was built at the bulk's r²SCAN+rVV10 lattice constants. Its lowest two layers are held, as is the underside's ending of H. The top's reconstruction and cover were chosen, and weren't tested against others. For this record DFT relaxed all but the 64 held atoms of the slab's 158 (Ge₂Si₁₁₀H₄₆), in a periodic cell of 15.37 by 15.37 Å at 90° (2.36 nm²) that is 25 Å high.", "dft": "Plane-wave PAW DFT in our DFT code, with a cutoff of 510 eV (around which the plane waves fade out), the single k-point (0.25, 0.25), Gaussian smearing of 0.02 eV and a dipole correction. Each gas is one molecule in a box, at the same cutoff. Structures were converged on r²SCAN+rVV10's own forces, to 0.03 eV/Å unless a doubt says otherwise, by our optimiser, in which a learned potential only chooses the next point. Each energy is then a single point with a search for lower electronic states, magnetic ones included. The values in HSE06-D3(BJ), rev-vdW-DF2, RPBE and ωB97M-V are such single points on r²SCAN+rVV10's structures, and not those methods' own minima or saddles. RPBE has no dispersion term, so can put a state that dispersion binds, as it does a large adsorbed molecule, far too high.", "search": "Paths were searched with the potential PET-MAD (PET-MAD-S 1.6, learned from r²SCAN without spin), with D3(BJ) added. From 1 choice of reacting atoms it relaxed 100 poses with the bonds half made, tried to climb from 8 of them to saddles, and drove the bonds from 10 other starts, and found 15 paths, repeats included. 2 of the lowest paths were then tried in DFT. The record gives one that runs downhill from the gas if there is one, and otherwise the lowest, preferring those without side reactions. Each saddle has a negative curvature in DFT, and was followed down on both sides. A lower path, or another reaction altogether, may exist. Any barrier between the gas and the path's start wasn't searched for in DFT.", "clusters": "A value “on a cluster” is the slab's in ωB97M-V, plus the named method's less ωB97M-V's on C2H14Ge2Si7, which is cut from each structure around the reacting atoms, with H on its 12 cut bonds. A gas is its own cluster. Those runs are our DFT code's, all-electron and scalar-relativistic, with the functionals in x2c-TZVPPall with added diffuse functions, and with no counterpoise correction. CCSD(T) is on restricted Hartree–Fock orbitals, with a frozen core and frozen natural orbitals, in x2c-TZVPPall, and MP2 adds the step to x2c-QZVPPall with diffuse functions, without extrapolating. Whatever the cluster leaves out, such as most of a molecule's binding by dispersion, stays the hybrid's. As a test of the cut, the change from r²SCAN+rVV10 to ωB97M-V in the barrier differs by 0.02 eV between cluster and slab, or 10% of that value.", "zero_point_terms": "They are harmonic, from the vibrations of 10 atoms at and around the reacting bonds, with all the others held. Each is for r²SCAN+rVV10's own states, and needn't suit a method whose value is between others.", "warnings": "The optimiser's points go through the program's interface for dynamics, which can warn of a trajectory's energy whenever the search jumps to an unrelated structure. A real change of electronic state at a given structure shows against its single point, and is then listed as a doubt."}, "known_errors": ["This sort of step missed our check against measurements. Against the measured activation energy of acetylene's sticking on Si(001), with zero-point terms added and the lowest of our mechanisms, r²SCAN+rVV10 was 0.50 eV too low (311% of its size). On the same structures the error was 0.48 eV (302%) in HSE06-D3(BJ), 0.41 eV (255%) in rev-vdW-DF2, 0.01 eV (6%) in RPBE. An apparent activation energy of sticking is only a rough measure of the saddle's energy from the gas.", "In 94 random steps of this kind, a second search with two to four times the tries found a path more than 0.1 eV lower, or one with no barrier, in 6, where barriers averaged 1.0 eV. Six slower ones hadn't ended, and neither search can find a mechanism that wasn't among its routes.", "On our structures, mostly of non-metals, VASP's single points repeated 133 of r²SCAN+rVV10's barriers to 0.008 eV on average (1% of their mean size), and 159 reaction energies to 0.012 eV (1%). A finer k-mesh moved such values by under 0.01 eV on average (under 1%), and by 0.17 eV at most.", "Energies are electronic ones, extrapolated to no smearing, with no zero-point, thermal or entropy terms and no spin–orbit coupling. They hold for this slab and coverage, and the slab's size wasn't varied for this case."], "reacting_bonds": {"site_and_mechanism": "one C atom bonds to each site", "bonds_to_form": ["C159–Ge11", "C160–Ge12"]}, "outcome": "One saddle was found on the path.", "values": [{"quantity": "barrier", "definition": "The energy of the saddle less that of the path's start.", "eV": {"r²SCAN+rVV10": 0.22, "CCSD(T) on a cluster": 0.42, "HSE06-D3(BJ)": 0.3, "rev-vdW-DF2": 0.24, "RPBE": 0.23, "ωB97M-V": 0.49}, "agreement": "The slab's 4 methods with dispersion span 0.27 eV, or 123% of r²SCAN+rVV10's value.", "zero_point_term_to_add_eV": {"r²SCAN+rVV10": -0.02}}, {"quantity": "saddle's energy from the gas", "definition": "The energy of the saddle less that of the reactants apart. It's negative where the saddle lies below the gas's level.", "eV": {"r²SCAN+rVV10": -0.3, "CCSD(T) on a cluster": -0.03, "HSE06-D3(BJ)": -0.27, "rev-vdW-DF2": -0.21, "RPBE": 0.2, "ωB97M-V": -0.09}, "agreement": "The slab's 4 methods with dispersion agree on the sign, and span 0.21 eV, or 70% of r²SCAN+rVV10's value. RPBE, without dispersion, has the opposite sign to r²SCAN+rVV10.", "zero_point_term_to_add_eV": {"r²SCAN+rVV10": 0.01}}, {"quantity": "reverse barrier", "definition": "The energy of the saddle less that of the path's end.", "eV": {"r²SCAN+rVV10": 1.9, "CCSD(T) on a cluster": 2.1, "HSE06-D3(BJ)": 1.98, "rev-vdW-DF2": 1.64, "RPBE": 1.63, "ωB97M-V": 2.06}, "agreement": "The slab's 4 methods with dispersion span 0.42 eV, or 22% of r²SCAN+rVV10's value.", "zero_point_term_to_add_eV": {"r²SCAN+rVV10": -0.12}}, {"quantity": "adsorption energy", "definition": "The energy of the path's start less that of the reactants apart. It's negative where the gas binds, before it reacts. Only places near the reacting sites were searched.", "eV": {"r²SCAN+rVV10": -0.51, "CCSD(T) on a cluster": -0.46, "HSE06-D3(BJ)": -0.57, "rev-vdW-DF2": -0.45, "RPBE": -0.03, "ωB97M-V": -0.58}, "agreement": "The slab's 4 methods with dispersion agree on the sign, and span 0.13 eV, or 25% of r²SCAN+rVV10's value.", "zero_point_term_to_add_eV": {"r²SCAN+rVV10": 0.03}}, {"quantity": "reaction energy", "definition": "The energy of the path's end less that of the reactants apart. It's negative where the step releases energy. The product is the minimum in which this path ends, and may not be the lowest.", "eV": {"r²SCAN+rVV10": -2.19, "CCSD(T) on a cluster": -2.13, "HSE06-D3(BJ)": -2.25, "rev-vdW-DF2": -1.86, "RPBE": -1.43, "ωB97M-V": -2.15}, "agreement": "The slab's 4 methods with dispersion agree on the sign, and span 0.39 eV, or 18% of r²SCAN+rVV10's value. RPBE, without dispersion, has the same sign as r²SCAN+rVV10.", "zero_point_term_to_add_eV": {"r²SCAN+rVV10": 0.13}}], "rate_constants": {"about": "log₁₀ of rates in s⁻¹ over one saddle at one site, by harmonic transition-state theory. Each takes its method's energies, and r²SCAN+rVV10's quantum vibrations of the atoms that the zero-point terms cover, with those under 50 cm⁻¹ raised to that. The spread is that of the methods with dispersion. It isn't the whole error, since tunnelling, other paths, anharmonic motion and the other atoms' entropy are left out. None is given where a barrier is too low for the theory, or from a molecule that the method binds by under 3kT. They haven't been checked against measurements, and aren't rates of growth or etching.", "tables": [{"of": "From the gas over the saddle. It's for a free site and an ideal gas at 1 Torr, and holds while adsorbed molecules mostly desorb again. None is given where they would mostly fill the site.", "rates": [{"celsius": 400, "log10_per_second": {"r²SCAN+rVV10": 4.7, "CCSD(T) on a cluster": 2.8, "HSE06-D3(BJ)": 4.5, "rev-vdW-DF2": 4.1, "RPBE": 1.0, "ωB97M-V": 3.2}, "spread_in_decades": 1.9}, {"celsius": 600, "log10_per_second": {"r²SCAN+rVV10": 4.3, "CCSD(T) on a cluster": 2.8, "HSE06-D3(BJ)": 4.2, "rev-vdW-DF2": 3.9, "RPBE": 1.5, "ωB97M-V": 3.1}, "spread_in_decades": 1.5}, {"celsius": 800, "log10_per_second": {"r²SCAN+rVV10": 4.1, "CCSD(T) on a cluster": 2.9, "HSE06-D3(BJ)": 4.0, "rev-vdW-DF2": 3.7, "RPBE": 1.8, "ωB97M-V": 3.1}, "spread_in_decades": 1.2}, {"celsius": 1000, "log10_per_second": {"r²SCAN+rVV10": 4.0, "CCSD(T) on a cluster": 3.0, "HSE06-D3(BJ)": 3.9, "rev-vdW-DF2": 3.7, "RPBE": 2.0, "ωB97M-V": 3.2}, "spread_in_decades": 1.0}]}, {"of": "From the path's start over the saddle. The molecule can desorb instead, so this doesn't rank gases by how readily they react.", "rates": [{"celsius": 400, "log10_per_second": {"r²SCAN+rVV10": 10.5, "CCSD(T) on a cluster": 9.0, "HSE06-D3(BJ)": 9.9, "rev-vdW-DF2": 10.3, "RPBE": null, "ωB97M-V": 8.4}, "spread_in_decades": 2.1}, {"celsius": 600, "log10_per_second": {"r²SCAN+rVV10": 10.8, "CCSD(T) on a cluster": 9.7, "HSE06-D3(BJ)": 10.4, "rev-vdW-DF2": 10.7, "RPBE": null, "ωB97M-V": 9.2}, "spread_in_decades": 1.6}, {"celsius": 800, "log10_per_second": {"r²SCAN+rVV10": 11.1, "CCSD(T) on a cluster": 10.1, "HSE06-D3(BJ)": 10.7, "rev-vdW-DF2": 10.9, "RPBE": null, "ωB97M-V": 9.8}, "spread_in_decades": 1.3}, {"celsius": 1000, "log10_per_second": {"r²SCAN+rVV10": 11.2, "CCSD(T) on a cluster": 10.4, "HSE06-D3(BJ)": 10.9, "rev-vdW-DF2": 11.1, "RPBE": null, "ωB97M-V": 10.1}, "spread_in_decades": 1.1}]}, {"of": "Backwards from the path's end over the saddle.", "rates": [{"celsius": 400, "log10_per_second": {"r²SCAN+rVV10": 0.9, "CCSD(T) on a cluster": -0.6, "HSE06-D3(BJ)": 0.3, "rev-vdW-DF2": 2.8, "RPBE": 2.9, "ωB97M-V": -0.3}, "spread_in_decades": 3.4}, {"celsius": 600, "log10_per_second": {"r²SCAN+rVV10": 4.1, "CCSD(T) on a cluster": 3.0, "HSE06-D3(BJ)": 3.6, "rev-vdW-DF2": 5.6, "RPBE": 5.7, "ωB97M-V": 3.2}, "spread_in_decades": 2.6}, {"celsius": 800, "log10_per_second": {"r²SCAN+rVV10": 6.1, "CCSD(T) on a cluster": 5.2, "HSE06-D3(BJ)": 5.8, "rev-vdW-DF2": 7.3, "RPBE": 7.4, "ωB97M-V": 5.4}, "spread_in_decades": 2.1}, {"celsius": 1000, "log10_per_second": {"r²SCAN+rVV10": 7.5, "CCSD(T) on a cluster": 6.8, "HSE06-D3(BJ)": 7.2, "rev-vdW-DF2": 8.6, "RPBE": 8.6, "ωB97M-V": 6.9}, "spread_in_decades": 1.8}]}]}, "states": {"about": "All of these are r²SCAN+rVV10's, unless a key names another method. An atom's number is its place in the cell, and a bonded neighbour is any atom within about 1.3 times the sum of the covalent radii, which at a saddle can be a mere contact. Energies count from the surface before the step, with any arriving gas far away. An imaginary wavenumber is from DFT's curvature along a direction that the optimiser's model gave, so its size is a lower limit. Stiff vibrations are the harmonic ones above 1300 cm⁻¹, of the atoms around the reacting bonds alone. Bader's charges are left out where their basins were doubtful, and on a slab with covalent bonds between like atoms, where their signs can mislead. Löwdin's are on another scale, and are too positive by the electrons that their orbitals miss, as their mean shows. A slab's gap and edges are those of the whole thin slab at its k-points, surface states and underside included, so they aren't the material's own. Those points omit Γ, so they can overstate even the slab's gap, and serve only to compare states. Where a molecule has no bound empty level, its LUMO is a state of its box. The dipole is the whole cell's, and is positive where its positive end is on top.", "in_order": [{"state": "the surface before the step", "is": "a minimum", "bonded_neighbours_Å": {"Ge11": "Si23 2.38, Si27 2.38, Ge12 2.48", "Ge12": "Si24 2.47, Si28 2.47, Ge11 2.48"}, "loewdin_charges_e": {"Ge11": 0.19, "Ge12": -0.16, "mean of all atoms": 0.04}, "gap_eV": {"r²SCAN+rVV10": 1.22, "HSE06-D3(BJ)": 1.64}, "band_edges_from_the_vacuum_eV": {"r²SCAN+rVV10": {"highest_filled": -5.28, "lowest_empty": -4.06}, "HSE06-D3(BJ)": {"highest_filled": -5.48, "lowest_empty": -3.83}}, "dipole_e_Å": 0.16}, {"state": "the arriving gas", "is": "a molecule of C₂H₂", "stiff_vibrations_per_cm": [2062, 3416, 3518], "bonded_neighbours_Å": {"C159": "H162 1.06, C160 1.20", "C160": "H161 1.06, C159 1.20"}, "loewdin_charges_e": {"C159": -0.16, "C160": -0.16, "mean of all atoms": 0.05}, "homo_lumo_gap_eV": {"r²SCAN+rVV10": 7.35, "HSE06-D3(BJ)": 7.76}}, {"state": "the path's start", "is": "a minimum", "energy_eV": -0.51, "lengths_Å": {"C159–Ge11": 2.51, "C160–Ge12": 3.57}, "stiff_vibrations_per_cm": [1969, 3343, 3445], "bonded_neighbours_Å": {"Ge11": "Si23 2.40, Si27 2.40, C160 2.49, Ge12 2.57", "Ge12": "Si28 2.47, Si24 2.47, Ge11 2.57", "C159": "H162 1.07, C160 1.21", "C160": "H161 1.07, C159 1.21, Ge11 2.49"}, "loewdin_charges_e": {"Ge11": 0.23, "Ge12": -0.21, "C159": -0.09, "C160": -0.1, "mean of all atoms": 0.04}, "gap_eV": {"r²SCAN+rVV10": 1.81, "HSE06-D3(BJ)": 2.22}, "dipole_e_Å": 0.48, "other_bonds_since_the_reactants": "Ge11–C160 formed"}, {"state": "the saddle", "is": "a saddle", "energy_eV": -0.3, "lengths_Å": {"C159–Ge11": 2.11, "C160–Ge12": 2.98}, "imaginary_wavenumber_per_cm": 214, "stiff_vibrations_per_cm": [1779, 3251, 3424], "bonded_neighbours_Å": {"Ge11": "C159 2.11, Si27 2.40, Si23 2.40, Ge12 2.56", "Ge12": "Si28 2.45, Si24 2.45, Ge11 2.56", "C159": "H162 1.08, C160 1.24, Ge11 2.11", "C160": "H161 1.07, C159 1.24"}, "loewdin_charges_e": {"Ge11": 0.25, "Ge12": -0.24, "C159": -0.23, "C160": -0.04, "mean of all atoms": 0.04}, "gap_eV": {"r²SCAN+rVV10": 1.27, "HSE06-D3(BJ)": 1.65}, "dipole_e_Å": 0.56}, {"state": "the path's end", "is": "a minimum", "energy_eV": -2.19, "lengths_Å": {"C159–Ge11": 1.98, "C160–Ge12": 1.98}, "stiff_vibrations_per_cm": [1513, 3101, 3129], "bonded_neighbours_Å": {"Ge11": "C159 1.98, Si23 2.38, Si27 2.38, Ge12 2.47", "Ge12": "C160 1.98, Si24 2.38, Si28 2.38, Ge11 2.47", "C159": "H162 1.09, C160 1.34, Ge11 1.98", "C160": "H161 1.09, C159 1.34, Ge12 1.98"}, "loewdin_charges_e": {"Ge11": 0.18, "Ge12": 0.18, "C159": -0.3, "C160": -0.3, "mean of all atoms": 0.04}, "gap_eV": {"r²SCAN+rVV10": 1.99, "HSE06-D3(BJ)": 2.44}, "dipole_e_Å": 0.37}]}, "structures": {"about": "Positions in Å of the reacting groups and the atoms that hold them, with the vacuum along +z. The slab is periodic in its plane, so two bonded atoms may be printed a cell apart. The minima and saddles are r²SCAN+rVV10's.", "the path's start": "Ge11 8.61 7.69 14.80; Ge12 11.10 7.69 15.42; Si23 7.79 5.70 13.73; Si24 11.42 5.84 13.82; Si27 7.79 9.67 13.74; Si28 11.42 9.54 13.82; C159 6.93 7.69 16.67; C160 8.02 7.68 17.22; H161 8.93 7.68 17.78; H162 5.94 7.69 16.28", "the saddle": "Ge11 8.55 7.69 14.82; Ge12 11.05 7.69 15.34; Si23 7.79 5.69 13.73; Si24 11.42 5.82 13.80; Si27 7.79 9.69 13.73; Si28 11.42 9.56 13.80; C159 7.72 7.69 16.77; C160 8.83 7.69 17.33; H161 9.71 7.69 17.94; H162 6.66 7.69 16.94", "the path's end": "Ge11 8.37 7.69 14.94; Ge12 10.84 7.69 14.94; Si23 7.76 5.71 13.78; Si24 11.46 5.71 13.78; Si27 7.76 9.67 13.77; Si28 11.46 9.67 13.78; C159 8.94 7.69 16.84; C160 10.28 7.69 16.84; H161 10.90 7.69 17.73; H162 8.32 7.69 17.74"}, "run_times": ["relaxations with the learned potential PET-MAD and D3(BJ) (158 atoms): 49 s on 8 vCPUs (AMD EPYC).", "search for the step's paths with the learned potential PET-MAD and D3(BJ) (162 atoms): 3,286 s on 16 vCPUs (AMD EPYC).", "r²SCAN+rVV10 relaxation in our DFT code, with the learned potential PET-MAD choosing the steps, 3 runs (158 to 162 atoms): 53 to 163 s each on 16 vCPUs (AMD EPYC, Intel Xeon).", "r²SCAN+rVV10 single point in our DFT code, with a search for lower electronic states, 6 runs (158 to 162 atoms): 80 to 470 s each on 16 vCPUs (AMD EPYC, Intel Xeon).", "r²SCAN+rVV10 relaxation of a molecule in our DFT code, with the learned potential PET-MAD choosing the steps (4 atoms): 30 s on 8 vCPUs (AMD EPYC).", "r²SCAN+rVV10 single point of a molecule in our DFT code, with a search for lower electronic states (4 atoms): 27 s on 8 vCPUs (AMD EPYC).", "r²SCAN+rVV10 search for saddles and their ends in our DFT code, with the learned potential PET-MAD choosing the steps (162 atoms): 1,015 s on 16 vCPUs (AMD EPYC).", "rev-vdW-DF2 single point of a molecule in our DFT code, with a search for lower electronic states (4 atoms): 10 s on 8 vCPUs (AMD EPYC).", "RPBE single point of a molecule in our DFT code, with a search for lower electronic states (4 atoms): 5 s on 8 vCPUs (AMD EPYC).", "HSE06-D3(BJ) single point of a molecule in our DFT code, with a search for lower electronic states (4 atoms): 11 s on 8 vCPUs (AMD EPYC).", "ωB97M-V single point of a molecule in our DFT code, with a search for lower electronic states (4 atoms): 32 s on 8 vCPUs (AMD EPYC).", "rev-vdW-DF2 single point in our DFT code, with a search for lower electronic states (158 atoms): 59 s on 16 vCPUs (AMD EPYC).", "RPBE single point in our DFT code, with a search for lower electronic states (158 atoms): 41 s on 16 vCPUs (AMD EPYC).", "HSE06-D3(BJ) single point in our DFT code, with a search for lower electronic states (158 atoms): 26 s on one H200.", "ωB97M-V single point in our DFT code, with a search for lower electronic states (158 atoms): 66 s on one H200.", "rev-vdW-DF2 single points on 3 structures in our DFT code, with a search for lower electronic states (162 atoms): 336 s on 16 vCPUs (AMD EPYC).", "RPBE single points on 3 structures in our DFT code, with a search for lower electronic states (162 atoms): 226 s on 16 vCPUs (AMD EPYC).", "HSE06-D3(BJ) single points on 3 structures in our DFT code, with a search for lower electronic states (162 atoms): 77 s on one H200.", "ωB97M-V single points on 3 structures in our DFT code, with a search for lower electronic states (162 atoms): 234 s on one H200.", "r²SCAN+rVV10 force constants by finite differences in our DFT code, 4 runs (158 to 162 atoms): 310 to 1,120 s each on 16 vCPUs (AMD EPYC).", "r²SCAN+rVV10 force constants by finite differences in our DFT code (4 atoms): 42 s on 8 vCPUs (AMD EPYC).", "single points of a molecule or a capped cluster in HSE06-D3(BJ), ωB97M-V, r²SCAN+rVV10, in a triple-zeta basis, in our DFT code, 5 runs (4 to 25 atoms): 3 to 60 s each on 8 vCPUs (AMD EPYC, Intel Xeon).", "CCSD(T) of a molecule or a capped cluster in a triple-zeta basis, with MP2 in a quadruple-zeta one, in our DFT code, 4 runs (21 to 25 atoms): 72 to 250 s each on 32 vCPUs (AMD EPYC).", "CCSD(T) of a molecule or a capped cluster in a triple-zeta basis, with MP2 in a quadruple-zeta one, in our DFT code (4 atoms): 5 s on 8 vCPUs (AMD EPYC)."]}